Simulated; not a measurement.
{"formula": "Cd4Al6O12Se", "space_group": "I-43m", "property": "refractive index and optical absorption", "method": {"name": "r²SCAN by independent particles, moved to HSE06's gap, without excitons, local fields, phonons or spin–orbit coupling", "program": "dft", "known_error": "In our tests on 54 crystals with direct gaps over 1.2 eV, it missed the refractive index measured below the gap by 3% on average, while Abbe numbers were about a quarter too high, and absorption near the edge was often only half the measured."}, "notes": ["The remaining notes are on the crystal's structure and ground state.", "The gap in r²SCAN is typically 20 to 30% too narrow, by our tests."], "values": {"refractive_index_at_long_wavelengths": 1.75, "electronic_permittivity": 3.06, "refractive_index_at_589_nm": 1.79, "abbe_number": 28, "onset_of_direct_absorption_at_1_per_μm_eV": 4.12, "onset_above_band_gap_eV": 0.04, "onset_of_direct_absorption_at_10_per_μm_eV": 4.63, "direct_absorption_at_589_nm_per_μm": 0, "efficiency_of_an_ideal_solar_cell_0.5_μm_thick_by_direct_absorption_percent": 0.0}, "structure": {"cell": {"a": 8.896}, "sites": [["Cd", "8c", 0.1713, 0.1713, 0.1713], ["Al", "12d", 0.25, 0.5, 0], ["O", "24g", 0.1416, 0.1416, 0.4157], ["Se", "2a", 0, 0, 0]], "relaxed_in": "r²SCAN", "starting_structure": "a guess, made by putting other elements into another crystal's structure, and relaxing or resizing it with learned potentials"}, "ground_state": {"method": "r²SCAN", "program": "dft", "energy_above_hull_meV_per_atom": 0, "magnetic_order": "none"}, "notes_on_the_results": {"notes": ["Every transition is moved up by 0.86 eV, which makes the least direct gap 4.11 eV, as in HSE06. The band gap in HSE06 is 4.08 eV, and without phonons nothing is absorbed between the two.", "The transition across r²SCAN's least direct gap, at Γ, is allowed: its Kane energy 2|p|²/m is 4.00 eV, as a mean over polarisations. That is summed over the 3 transitions within about 0.03 eV of the lowest.", "Up to 11 eV, the mean ε₂, smoothed by 0.1 eV, has peaks of 2.3 at 5.5 eV, 3.4 at 6.8 eV, 3.5 at 8.0 eV and 2.3 at 9.1 eV.", "The onsets share the error of HSE06's gap. In our tests on crystals other than halides to which it gave 4 to 6 eV, HSE06 missed 14 measured band gaps by 0.4 eV on average, nearly always too narrow, and 28 edges of absorption by as much, either way."]}, "run_times": {"this_property": ["HSE06 single point with band energies (23 atoms, 3×3×3 k-mesh, bands at 3 k-points): 38 s on 16 vCPUs (Intel Xeon).", "r²SCAN single point with independent-particle optics (23 atoms, 4×4×4 k-mesh, 167 bands, k·p interpolation between the k-points): 83 s on 4 vCPUs (Intel Xeon).", "r²SCAN single point with independent-particle optics (23 atoms, 4×4×4 k-mesh, 1 k-point for the optics, 38 empty bands): 32 s on 4 vCPUs (Intel Xeon).", "Together these used 18 vCPU-minutes."]}}